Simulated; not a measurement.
{"formula": "Ca5PdZn4", "space_group": "P4/mmm", "property": "Bader charges", "method": {"name": "r²SCAN, with Bader's analysis of the density", "program": "our DFT code", "known_error": "In our tests on over 100 crystals, our DFT code's and VASP's mean charges of an element differed by 0.01 e in the median, and by about 0.3 e at most, in perchlorates, where our DFT code's match a calculation with all the electrons."}, "notes": ["Sites are numbered by element in the order of the structure's list, and are given only where an element's atoms differ by 0.05 e or more.", "A Bader charge is not an oxidation state: in a salt it's usually smaller, and in an alloy it also counts how the atoms share the space.", "Our own script averages the atoms' charges, and gives any maximum of the density on a bond between two like atoms of a non-metal or metalloid to those atoms.", "Electrons between the atoms, as in an electride, count as an atom's unless the density has a maximum there."], "values": {"mean_charges_e": {"Ca": 1.3, "Pd": -1.47, "Zn": -1.25}, "charges_of_unlike_sites_e": {"Zn1": -1.3, "Zn2": -1.21}, "mean_basin_volumes_Å3": {"Ca": 15.0, "Pd": 31.9, "Zn": 32.5}}, "structure": {"cell": {"a": 3.632, "c": 17.954}, "sites": [["Ca", "1a", 0, 0, 0], ["Ca", "2g", 0, 0, 0.2036], ["Ca", "2g", 0, 0, 0.4064], ["Pd", "1d", 0.5, 0.5, 0.5], ["Zn", "2h", 0.5, 0.5, 0.1004], ["Zn", "2h", 0.5, 0.5, 0.3074]], "relaxed_in": "r²SCAN", "starting_structure": "a calculated one from the Alexandria database"}, "ground_state": {"method": "r²SCAN", "program": "our DFT code", "energy_above_hull_meV_per_atom": 50, "magnetic_order": "none"}, "run_times": {"this_property": ["Our DFT code, r²SCAN single point with Bader charges (10 atoms, 392 k-points): 31 s on 4 vCPUs (AMD EPYC)."]}}